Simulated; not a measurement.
{"formula": "LiSn2As2", "space_group": "R-3m", "property": "sound speeds, the Debye temperature, and rough estimates of the thermal conductivity", "method": {"name": "Christoffel's equation for sound, starting from the crystal as relaxed in vdW-DF3-opt2", "program": "VASP 6.6.1", "run_in": "vdW-DF3-opt2", "by_quantity": ["Debye temperature, longitudinal speed of sound, transverse speed of sound: vdW-DF3-opt2, from the elastic constants"], "in_general": "The elastic constants, from strained cells in the ground state's own method, give the speeds and the Debye temperature. Cahill's model gives the conductivity of a glass, and Slack's formula a rough one for the crystal, with no scattering calculated and the anharmonicity guessed from Poisson's ratio. In our test on 51 measured crystals, with r²SCAN's elastic constants, Slack's was typically off by a factor of 2.6, either way. The ground state's own program gives the stresses. Our own scripts fit the elastic constants to them, and apply the published formulas.", "caveats": ["The real crystal has Sn in place of some of this Li. This is the ideal LiSn₂As₂."]}, "values": {"longitudinal_sound_speed_of_a_polycrystal_in_km/s": 3.42, "shear_sound_speed_of_a_polycrystal_in_km/s": 1.91, "Debye_mean_of_the_sound_speeds_in_km/s": 2.07, "highest_sound_speed_in_any_direction_in_km/s": 4.02, "lowest_sound_speed_in_any_direction_in_km/s": 1.56, "acoustic_impedance_of_a_polycrystal_in_MRayl": 19.0, "Debye_temperature_from_the_elastic_constants_in_K": 215, "least_lattice_thermal_conductivity_at_300_K_by_Cahill's_model_in_W/(m_K)": 0.47, "lattice_thermal_conductivity_at_300_K_by_Slack's_formula_in_W/(m_K)": null}, "structure": {"cell": {"a": 4.016, "c": 25.261}, "sites": [["Li", "3a", 0, 0, 0], ["Sn", "6c", 0, 0, 0.2149], ["As", "6c", 0, 0, 0.3958]], "relaxed_in": "vdW-DF3-opt2", "starting_structure": "a calculated one, made by putting other elements into a structure from the Materials Project or the Crystallography Open Database and relaxing it with the learned potential PET-OMat"}, "notes_on_the_results": {"notes": ["Sound, from the elastic constants by VASP's vdW-DF3-opt2: in a polycrystal 3.42 km/s lengthwise and 1.91 in shear, from a bulk modulus of 38.0 GPa, a shear modulus of 20.2 GPa and a density of 5.57 g/cm³. Its acoustic impedance is 19.0 MRayl.", "The three waves' speeds in km/s are 4.02, 2.30 and 1.56 along a; 2.86, 1.57 and 1.57 along c. Over all directions they range from 1.56 to 4.02.", "Debye temperature: 215 K, from a mean speed of 2.07 km/s, which is over the single crystal's directions and weights the slowest waves most.", "Cahill's model gives 0.47 W/(m K) at 300 K for the conductivity that its lattice would have as a glass, which is roughly the least that it could have.", "In vdW-DF3-opt2 it is a metal, whose electrons carry and scatter heat, so Slack's estimate is left out."]}, "run_times": {"this_calculation": ["The learned potential PET-OMat, finite-difference Hessian to precondition DFT's relaxation, 4 runs (5 atoms): 8 to 9 s each on 4 vCPUs (AMD EPYC), summing to 35 s.", "VASP, vdW-DF3-opt2 relaxation in a fixed cell for the elastic constants, 4 runs (5 atoms, 17×17×17 k-mesh): from 44 min (3 steps) to 58 min (4 steps) on 16 vCPUs, summing to 3.3 h.", "Together these used 53 vCPU-hours."]}}